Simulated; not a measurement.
{"formula": "CdP2O6", "space_group": "C2/c", "property": "infrared spectrum", "method": {"name": "r²SCAN, from the harmonic vibrations at Γ and the Born charges", "program": "dft", "known_error": "In our tests of r²SCAN on 200 measured infrared and Raman lines of 41 crystals, half of the frequencies were within 1.6% and nine in ten within 7%, soft ones worst, but no intensity was compared with a measurement."}, "notes": ["By symmetry, the optical modes are 25Ag + 26Bg, seen in Raman spectra alone; and 27Au + 27Bu, seen in infrared spectra alone.", "Only a few kinds of bond are examined in naming a mode's motion, so it may also stretch others.", "The lines are at their harmonic, transverse frequencies. Stability away from Γ wasn't calculated. Intensities are areas, averaged over directions and for a mole of the formula as it's written. A relative one has the largest as 100, and is null where symmetry forbids the line. Brackets give the direction of the field that is absorbed. Only the main shares of the kinetic energy are given.", "The remaining notes are on the crystal's structure and ground state.", "A real form can lie above another if it is made at high pressure or temperature. DFT can also misrank two forms, as r²SCAN puts rutile above anatase, and hcp Co above bcc.", "The gap in r²SCAN is typically 20 to 30% too narrow, by our tests."], "caution": "Some of these results are doubtful; see the notes after them.", "structure": {"cell": {"a": 12.498, "b": 8.648, "c": 10.473, "beta": 119.87}, "sites": [["Cd", "4c", 0.25, 0.25, 0], ["Cd", "4e", 0, 0.5356, 0.25], ["P", "8f", 0.0074, 0.2304, 0.4778], ["P", "8f", 0.1892, 0, 0.6899], ["O", "8f", 0.0415, 0.2584, 0.9184], ["O", "8f", 0.0489, 0.3633, 0.4257], ["O", "8f", 0.0931, 0.1361, 0.163], ["O", "8f", 0.1175, 0.1077, 0.5483], ["O", "8f", 0.2064, 0.4308, 0.8239], ["O", "8f", 0.219, 0.079, 0.8277]], "relaxed_in": "r²SCAN", "starting_structure": "a measured one from the Crystallography Open Database"}, "values": {"infrared_active_lines": 54, "strongest_line_cm-1": 1024, "its_intensity_km_per_mol": 908, "total_intensity_km_per_mol": 6288, "highest_polar_longitudinal_frequency_cm-1": 1360, "lines": [{"frequency_cm-1": 55, "symmetry": "Au (∥ b)", "relative_intensity": 0, "raman_active": false, "kinetic_energy": "Cd 50%, O 32%, P 19%"}, {"frequency_cm-1": 62, "symmetry": "Bu (⊥ b)", "relative_intensity": 0, "raman_active": false, "kinetic_energy": "O 63%, P 24%"}, {"frequency_cm-1": 66, "symmetry": "Ag", "relative_intensity": null, "raman_active": true, "kinetic_energy": "O 63%, Cd 26%"}, {"frequency_cm-1": 70, "symmetry": "Ag", "relative_intensity": null, "raman_active": true, "kinetic_energy": "O 84%, P 16%"}, {"frequency_cm-1": 70, "symmetry": "Bg", "relative_intensity": null, "raman_active": true, "kinetic_energy": "O 61%, Cd 33%", "motion": "bends P₄O₁₂ groups"}, {"frequency_cm-1": 79, "symmetry": "Bu (⊥ b)", "relative_intensity": 0, "raman_active": false, "kinetic_energy": "Cd 74%, O 19%"}, {"frequency_cm-1": 83, "symmetry": "Bg", "relative_intensity": null, "raman_active": true, "kinetic_energy": "O 61%, P 23%, Cd 16%", "motion": "turns P₄O₁₂ groups"}, {"frequency_cm-1": 85, "symmetry": "Au (∥ b)", "relative_intensity": 1, "raman_active": false, "kinetic_energy": "Cd 48%, O 40%"}, {"frequency_cm-1": 90, "symmetry": "Bg", "relative_intensity": null, "raman_active": true, "kinetic_energy": "O 49%, Cd 38%"}, {"frequency_cm-1": 100, "symmetry": "Au (∥ b)", "relative_intensity": 0, "raman_active": false, "kinetic_energy": "O 61%, P 27%", "motion": "shifts P₄O₁₂ groups"}, {"frequency_cm-1": 103, "symmetry": "Ag", "relative_intensity": null, "raman_active": true, "kinetic_energy": "O 49%, Cd 34%, P 17%", "motion": "turns P₄O₁₂ groups"}, {"frequency_cm-1": 110, "symmetry": "Bu (⊥ b)", "relative_intensity": 0, "raman_active": false, "kinetic_energy": "Cd 62%, O 32%"}, {"frequency_cm-1": 114, "symmetry": "Bg", "relative_intensity": null, "raman_active": true, "kinetic_energy": "O 66%, Cd 21%", "motion": "bends P₄O₁₂ groups"}, {"frequency_cm-1": 115, "symmetry": "Au (∥ b)", "relative_intensity": 0, "raman_active": false, "kinetic_energy": "Cd 53%, O 40%"}, {"frequency_cm-1": 115, "symmetry": "Bu (⊥ b)", "relative_intensity": 1, "raman_active": false, "kinetic_energy": "O 47%, Cd 42%"}, {"frequency_cm-1": 129, "symmetry": "Bg", "relative_intensity": null, "raman_active": true, "kinetic_energy": "O 46%, Cd 44%"}, {"frequency_cm-1": 137, "symmetry": "Ag", "relative_intensity": null, "raman_active": true, "kinetic_energy": "O 62%, Cd 22%, P 16%"}, {"frequency_cm-1": 138, "symmetry": "Au (∥ b)", "relative_intensity": 0, "raman_active": false, "kinetic_energy": "O 58%, Cd 26%, P 16%"}, {"frequency_cm-1": 139, "symmetry": "Bu (⊥ b)", "relative_intensity": 4, "raman_active": false, "kinetic_energy": "Cd 46%, O 42%"}, {"frequency_cm-1": 145, "symmetry": "Au (∥ b)", "relative_intensity": 0, "raman_active": false, "kinetic_energy": "Cd 62%, O 36%"}, {"frequency_cm-1": 153, "symmetry": "Bu (⊥ b)", "relative_intensity": 4, "raman_active": false, "kinetic_energy": "Cd 74%, O 23%"}, {"frequency_cm-1": 158, "symmetry": "Bg", "relative_intensity": null, "raman_active": true, "kinetic_energy": "O 73%, Cd 16%", "motion": "bends P₄O₁₂ groups"}, {"frequency_cm-1": 172, "symmetry": "Ag", "relative_intensity": null, "raman_active": true, "kinetic_energy": "O 70%, P 18%", "motion": "turns P₄O₁₂ groups"}, {"frequency_cm-1": 172, "symmetry": "Bu (⊥ b)", "relative_intensity": 5, "raman_active": false, "kinetic_energy": "O 55%, Cd 35%"}, {"frequency_cm-1": 176, "symmetry": "Bg", "relative_intensity": null, "raman_active": true, "kinetic_energy": "O 72%, P 20%", "motion": "turns P₄O₁₂ groups"}, {"frequency_cm-1": 179, "symmetry": "Au (∥ b)", "relative_intensity": 7, "raman_active": false, "kinetic_energy": "O 49%, Cd 43%"}, {"frequency_cm-1": 183, "symmetry": "Ag", "relative_intensity": null, "raman_active": true, "kinetic_energy": "O 89%", "motion": "bends P₄O₁₂ groups"}, {"frequency_cm-1": 185, "symmetry": "Bu (⊥ b)", "relative_intensity": 5, "raman_active": false, "kinetic_energy": "O 69%, Cd 27%", "motion": "bends P₄O₁₂ groups"}, {"frequency_cm-1": 202, "symmetry": "Au (∥ b)", "relative_intensity": 2, "raman_active": false, "kinetic_energy": "O 68%, Cd 25%", "motion": "bends P₄O₁₂ groups"}, {"frequency_cm-1": 206, "symmetry": "Ag", "relative_intensity": null, "raman_active": true, "kinetic_energy": "O 71%, P 29%", "motion": "bends P₄O₁₂ groups"}, {"frequency_cm-1": 209, "symmetry": "Bg", "relative_intensity": null, "raman_active": true, "kinetic_energy": "O 73%", "motion": "bends P₄O₁₂ groups"}, {"frequency_cm-1": 218, "symmetry": "Au (∥ b)", "relative_intensity": 0, "raman_active": false, "kinetic_energy": "O 64%, Cd 22%"}, {"frequency_cm-1": 224, "symmetry": "Bu (⊥ b)", "relative_intensity": 5, "raman_active": false, "kinetic_energy": "O 68%, Cd 22%", "motion": "bends P₄O₁₂ groups"}, {"frequency_cm-1": 252, "symmetry": "Ag", "relative_intensity": null, "raman_active": true, "kinetic_energy": "O 83%, P 16%", "motion": "bends P₄O₁₂ groups"}, {"frequency_cm-1": 256, "symmetry": "Bg", "relative_intensity": null, "raman_active": true, "kinetic_energy": "O 76%, P 21%", "motion": "bends P₄O₁₂ groups"}, {"frequency_cm-1": 277, "symmetry": "Bu (⊥ b)", "relative_intensity": 2, "raman_active": false, "kinetic_energy": "O 92%", "motion": "bends P₄O₁₂ groups"}, {"frequency_cm-1": 283, "symmetry": "Au (∥ b)", "relative_intensity": 0, "raman_active": false, "kinetic_energy": "O 92%", "motion": "bends P₄O₁₂ groups"}, {"frequency_cm-1": 300, "symmetry": "Bg", "relative_intensity": null, "raman_active": true, "kinetic_energy": "O 86%", "motion": "bends P₄O₁₂ groups"}, {"frequency_cm-1": 307, "symmetry": "Bu (⊥ b)", "relative_intensity": 0, "raman_active": false, "kinetic_energy": "O 94%", "motion": "bends P₄O₁₂ groups"}, {"frequency_cm-1": 308, "symmetry": "Au (∥ b)", "relative_intensity": 0, "raman_active": false, "kinetic_energy": "O 93%", "motion": "bends P₄O₁₂ groups"}, {"frequency_cm-1": 308, "symmetry": "Bu (⊥ b)", "relative_intensity": 1, "raman_active": false, "kinetic_energy": "O 93%", "motion": "bends P₄O₁₂ groups"}, {"frequency_cm-1": 316, "symmetry": "Au (∥ b)", "relative_intensity": 4, "raman_active": false, "kinetic_energy": "O 95%", "motion": "bends P₄O₁₂ groups"}, {"frequency_cm-1": 316, "symmetry": "Ag", "relative_intensity": null, "raman_active": true, "kinetic_energy": "O 86%", "motion": "bends P₄O₁₂ groups"}, {"frequency_cm-1": 329, "symmetry": "Ag", "relative_intensity": null, "raman_active": true, "kinetic_energy": "O 92%", "motion": "bends P₄O₁₂ groups"}, {"frequency_cm-1": 340, "symmetry": "Bg", "relative_intensity": null, "raman_active": true, "kinetic_energy": "O 86%", "motion": "bends P₄O₁₂ groups"}, {"frequency_cm-1": 359, "symmetry": "Au (∥ b)", "relative_intensity": 0, "raman_active": false, "kinetic_energy": "O 82%, P 15%", "motion": "bends P₄O₁₂ groups"}, {"frequency_cm-1": 360, "symmetry": "Ag", "relative_intensity": null, "raman_active": true, "kinetic_energy": "O 78%, P 22%", "motion": "bends P₄O₁₂ groups"}, {"frequency_cm-1": 360, "symmetry": "Bu (⊥ b)", "relative_intensity": 0, "raman_active": false, "kinetic_energy": "O 83%", "motion": "bends P₄O₁₂ groups"}, {"frequency_cm-1": 365, "symmetry": "Bg", "relative_intensity": null, "raman_active": true, "kinetic_energy": "O 76%, P 23%", "motion": "bends P₄O₁₂ groups"}, {"frequency_cm-1": 386, "symmetry": "Bu (⊥ b)", "relative_intensity": 1, "raman_active": false, "kinetic_energy": "O 87%", "motion": "bends P₄O₁₂ groups"}, {"frequency_cm-1": 388, "symmetry": "Au (∥ b)", "relative_intensity": 0, "raman_active": false, "kinetic_energy": "O 91%", "motion": "bends P₄O₁₂ groups"}, {"frequency_cm-1": 392, "symmetry": "Ag", "relative_intensity": null, "raman_active": true, "kinetic_energy": "O 75%, P 24%", "motion": "bends P₄O₁₂ groups"}, {"frequency_cm-1": 404, "symmetry": "Bg", "relative_intensity": null, "raman_active": true, "kinetic_energy": "O 73%, P 27%", "motion": "bends P₄O₁₂ groups"}, {"frequency_cm-1": 425, "symmetry": "Bg", "relative_intensity": null, "raman_active": true, "kinetic_energy": "O 95%", "motion": "bends P₄O₁₂ groups"}, {"frequency_cm-1": 433, "symmetry": "Ag", "relative_intensity": null, "raman_active": true, "kinetic_energy": "O 93%", "motion": "bends P₄O₁₂ groups"}, {"frequency_cm-1": 440, "symmetry": "Bg", "relative_intensity": null, "raman_active": true, "kinetic_energy": "O 52%, P 48%", "motion": "bends P₄O₁₂ groups"}, {"frequency_cm-1": 440, "symmetry": "Ag", "relative_intensity": null, "raman_active": true, "kinetic_energy": "O 53%, P 47%", "motion": "bends P₄O₁₂ groups"}, {"frequency_cm-1": 452, "symmetry": "Bu (⊥ b)", "relative_intensity": 0, "raman_active": false, "kinetic_energy": "O 56%, P 42%", "motion": "bends P₄O₁₂ groups"}, {"frequency_cm-1": 452, "symmetry": "Au (∥ b)", "relative_intensity": 6, "raman_active": false, "kinetic_energy": "O 54%, P 45%", "motion": "bends P₄O₁₂ groups"}, {"frequency_cm-1": 477, "symmetry": "Bu (⊥ b)", "relative_intensity": 16, "raman_active": false, "kinetic_energy": "O 78%, P 21%", "motion": "bends P₄O₁₂ groups"}, {"frequency_cm-1": 482, "symmetry": "Au (∥ b)", "relative_intensity": 18, "raman_active": false, "kinetic_energy": "O 81%, P 19%", "motion": "bends P₄O₁₂ groups"}, {"frequency_cm-1": 501, "symmetry": "Ag", "relative_intensity": null, "raman_active": true, "kinetic_energy": "O 71%, P 28%", "motion": "bends P₄O₁₂ groups"}, {"frequency_cm-1": 513, "symmetry": "Bu (⊥ b)", "relative_intensity": 35, "raman_active": false, "kinetic_energy": "O 71%, P 27%", "motion": "bends P₄O₁₂ groups"}, {"frequency_cm-1": 522, "symmetry": "Bg", "relative_intensity": null, "raman_active": true, "kinetic_energy": "O 75%, P 24%", "motion": "bends P₄O₁₂ groups"}, {"frequency_cm-1": 525, "symmetry": "Au (∥ b)", "relative_intensity": 19, "raman_active": false, "kinetic_energy": "O 78%, P 22%", "motion": "bends P₄O₁₂ groups"}, {"frequency_cm-1": 533, "symmetry": "Bu (⊥ b)", "relative_intensity": 0, "raman_active": false, "kinetic_energy": "O 77%, P 23%", "motion": "bends P₄O₁₂ groups"}, {"frequency_cm-1": 540, "symmetry": "Au (∥ b)", "relative_intensity": 5, "raman_active": false, "kinetic_energy": "O 72%, P 26%", "motion": "bends P₄O₁₂ groups"}, {"frequency_cm-1": 550, "symmetry": "Ag", "relative_intensity": null, "raman_active": true, "kinetic_energy": "O 78%, P 22%", "motion": "bends P₄O₁₂ groups"}, {"frequency_cm-1": 552, "symmetry": "Bg", "relative_intensity": null, "raman_active": true, "kinetic_energy": "O 80%, P 20%", "motion": "bends P₄O₁₂ groups"}, {"frequency_cm-1": 569, "symmetry": "Au (∥ b)", "relative_intensity": 1, "raman_active": false, "kinetic_energy": "O 65%, P 34%", "motion": "bends P₄O₁₂ groups"}, {"frequency_cm-1": 571, "symmetry": "Bu (⊥ b)", "relative_intensity": 3, "raman_active": false, "kinetic_energy": "O 68%, P 31%", "motion": "bends P₄O₁₂ groups"}, {"frequency_cm-1": 582, "symmetry": "Bg", "relative_intensity": null, "raman_active": true, "kinetic_energy": "O 86%", "motion": "bends P₄O₁₂ groups"}, {"frequency_cm-1": 585, "symmetry": "Ag", "relative_intensity": null, "raman_active": true, "kinetic_energy": "O 84%, P 16%", "motion": "bends P₄O₁₂ groups"}, {"frequency_cm-1": 652, "symmetry": "Bg", "relative_intensity": null, "raman_active": true, "kinetic_energy": "O 52%, P 47%", "motion": "stretches P–O symmetrically"}, {"frequency_cm-1": 666, "symmetry": "Ag", "relative_intensity": null, "raman_active": true, "kinetic_energy": "O 53%, P 47%", "motion": "stretches P–O symmetrically"}, {"frequency_cm-1": 695, "symmetry": "Au (∥ b)", "relative_intensity": 0, "raman_active": false, "kinetic_energy": "P 64%, O 36%", "motion": "stretches P–O"}, {"frequency_cm-1": 700, "symmetry": "Bu (⊥ b)", "relative_intensity": 8, "raman_active": false, "kinetic_energy": "P 63%, O 37%", "motion": "stretches P–O"}, {"frequency_cm-1": 715, "symmetry": "Bu (⊥ b)", "relative_intensity": 15, "raman_active": false, "kinetic_energy": "P 53%, O 47%", "motion": "stretches P–O"}, {"frequency_cm-1": 725, "symmetry": "Au (∥ b)", "relative_intensity": 4, "raman_active": false, "kinetic_energy": "O 51%, P 49%", "motion": "stretches P–O"}, {"frequency_cm-1": 771, "symmetry": "Ag", "relative_intensity": null, "raman_active": true, "kinetic_energy": "P 73%, O 27%", "motion": "stretches P–O"}, {"frequency_cm-1": 794, "symmetry": "Bg", "relative_intensity": null, "raman_active": true, "kinetic_energy": "P 73%, O 27%", "motion": "stretches P–O"}, {"frequency_cm-1": 901, "symmetry": "Ag", "relative_intensity": null, "raman_active": true, "kinetic_energy": "O 88%", "motion": "stretches P–O antisymmetrically"}, {"frequency_cm-1": 902, "symmetry": "Bg", "relative_intensity": null, "raman_active": true, "kinetic_energy": "O 88%", "motion": "stretches P–O antisymmetrically"}, {"frequency_cm-1": 981, "symmetry": "Bu (⊥ b)", "relative_intensity": 100, "raman_active": false, "kinetic_energy": "O 78%, P 21%", "motion": "stretches P–O"}, {"frequency_cm-1": 996, "symmetry": "Au (∥ b)", "relative_intensity": 31, "raman_active": false, "kinetic_energy": "O 78%, P 22%", "motion": "stretches P–O"}, {"frequency_cm-1": 1018, "symmetry": "Bu (⊥ b)", "relative_intensity": 62, "raman_active": false, "kinetic_energy": "O 76%, P 24%", "motion": "stretches P–O"}, {"frequency_cm-1": 1024, "symmetry": "Au (∥ b)", "relative_intensity": 100, "raman_active": false, "kinetic_energy": "O 75%, P 25%", "motion": "stretches P–O"}, {"frequency_cm-1": 1033, "symmetry": "Ag", "relative_intensity": null, "raman_active": true, "kinetic_energy": "O 68%, P 32%", "motion": "stretches P–O"}, {"frequency_cm-1": 1043, "symmetry": "Bg", "relative_intensity": null, "raman_active": true, "kinetic_energy": "O 71%, P 29%", "motion": "stretches P–O"}, {"frequency_cm-1": 1062, "symmetry": "Ag", "relative_intensity": null, "raman_active": true, "kinetic_energy": "O 97%", "motion": "stretches P–O"}, {"frequency_cm-1": 1068, "symmetry": "Bg", "relative_intensity": null, "raman_active": true, "kinetic_energy": "O 93%", "motion": "stretches P–O"}, {"frequency_cm-1": 1086, "symmetry": "Bu (⊥ b)", "relative_intensity": 27, "raman_active": false, "kinetic_energy": "O 78%, P 22%", "motion": "stretches P–O"}, {"frequency_cm-1": 1101, "symmetry": "Au (∥ b)", "relative_intensity": 0, "raman_active": false, "kinetic_energy": "O 77%, P 23%", "motion": "stretches P–O"}, {"frequency_cm-1": 1105, "symmetry": "Bu (⊥ b)", "relative_intensity": 21, "raman_active": false, "kinetic_energy": "O 77%, P 23%", "motion": "stretches P–O"}, {"frequency_cm-1": 1110, "symmetry": "Au (∥ b)", "relative_intensity": 0, "raman_active": false, "kinetic_energy": "O 79%, P 21%", "motion": "stretches P–O"}, {"frequency_cm-1": 1129, "symmetry": "Bg", "relative_intensity": null, "raman_active": true, "kinetic_energy": "O 68%, P 32%", "motion": "stretches P–O"}, {"frequency_cm-1": 1148, "symmetry": "Ag", "relative_intensity": null, "raman_active": true, "kinetic_energy": "O 66%, P 34%", "motion": "stretches P–O"}, {"frequency_cm-1": 1256, "symmetry": "Bg", "relative_intensity": null, "raman_active": true, "kinetic_energy": "O 58%, P 42%", "motion": "stretches P–O antisymmetrically"}, {"frequency_cm-1": 1258, "symmetry": "Bu (⊥ b)", "relative_intensity": 40, "raman_active": false, "kinetic_energy": "O 59%, P 41%", "motion": "stretches P–O antisymmetrically"}, {"frequency_cm-1": 1279, "symmetry": "Ag", "relative_intensity": null, "raman_active": true, "kinetic_energy": "O 59%, P 41%", "motion": "stretches P–O antisymmetrically"}, {"frequency_cm-1": 1280, "symmetry": "Ag", "relative_intensity": null, "raman_active": true, "kinetic_energy": "O 60%, P 40%", "motion": "stretches P–O"}, {"frequency_cm-1": 1282, "symmetry": "Au (∥ b)", "relative_intensity": 0, "raman_active": false, "kinetic_energy": "O 59%, P 41%", "motion": "stretches P–O antisymmetrically"}, {"frequency_cm-1": 1293, "symmetry": "Bu (⊥ b)", "relative_intensity": 82, "raman_active": false, "kinetic_energy": "O 59%, P 41%", "motion": "stretches P–O antisymmetrically"}, {"frequency_cm-1": 1302, "symmetry": "Au (∥ b)", "relative_intensity": 50, "raman_active": false, "kinetic_energy": "O 60%, P 40%", "motion": "stretches P–O antisymmetrically"}, {"frequency_cm-1": 1331, "symmetry": "Bg", "relative_intensity": null, "raman_active": true, "kinetic_energy": "O 59%, P 41%", "motion": "stretches P–O antisymmetrically"}]}, "ground_state": {"method": "r²SCAN", "program": "dft", "energy_above_hull_meV_per_atom": 7, "magnetic_order": "none"}, "notes_on_the_results": {"notes": ["The second strongest line, at 981 cm⁻¹, is 100% as strong as the strongest, so a small error could make them change places.", "The Born charges, as means over directions and each element's atoms, are 2.55 for Cd, 3.58 for P and −1.62 for O. A line's dipole needn't follow from the mean Born charges, since their principal values run from −3.39 to −0.89 for O.", "The remaining notes are on the crystal's structure and ground state.", "The crystal lies 7 meV per atom above another structure of this formula, one from the Materials Project in space group Pbca."]}, "run_times": {"this_property": ["r²SCAN DFPT Γ-point phonons, permittivity and Born charges with their ground state (36 atoms, 18 k-points, further k-points of its own for the field's response): 3.0 min on 16 vCPUs (Intel Xeon)."]}}